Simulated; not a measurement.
{"formula": "RbLiMgSe2", "space_group": "C2/m", "property": "effective masses", "method": {"name": "r²SCAN+rVV10 without spin–orbit coupling or phonons, as the bare bands' conductivity masses, averaged over each edge's carriers at 300 K", "program": "The DFT code and BoltzTraP2 26.3.1", "known_error": "In our tests against HSE06 with spin–orbit coupling, r²SCAN's mean masses were 8% off for the electrons of 12 semiconductors and 13% off for the holes of nine, which were mostly too light."}, "notes": ["A carrier's mass is the harmonic mean over directions.", "The distance to the next band is the least at one k-point, among the states within 0.1 eV of the edge.", "Coordinates of k are in the reciprocal axes of the conventional cell.", "The remaining notes are on the crystal's structure and ground state.", "The gap in r²SCAN+rVV10 is typically 20 to 30% too narrow, by our tests."], "structure": {"cell": {"a": 13.781, "b": 4.266, "c": 10.529, "beta": 121.96}, "sites": [["Rb", "4i", 0.1651, 0, 0.1328], ["Li", "4i", 0.3465, 0, 0.564], ["Mg", "4i", 0.0347, 0, 0.6773], ["Se", "4i", 0.1651, 0, 0.5728], ["Se", "4i", 0.4574, 0, 0.1798]], "relaxed_in": "r²SCAN+rVV10", "starting_structure": "a calculated one from the Alexandria database"}, "values": {"electron_mass_mₑ": 0.29, "electron_masses_by_direction_mₑ": {"along b": 0.26, "at 7° from [101]": 0.29, "at 11° from [10−1]": 0.32}, "electron_density_of_states_mass_mₑ": 0.28, "effective_density_of_conduction_states_at_300_K_per_cm3": 3.8e+18, "conduction_bottom_at": "Γ", "distance_to_the_next_conduction_band_eV": 1.27, "hole_mass_mₑ": 1.9, "hole_masses_by_direction_mₑ": {"along b": 0.73, "along [10−1]": 6.9, "at 17° from [101]": 9.4}, "hole_density_of_states_mass_mₑ": 5.0, "effective_density_of_valence_states_at_300_K_per_cm3": 2.8e+20, "valence_top_at": "near k = (0.66, 0, −0.23)", "distance_to_the_next_valence_band_eV": 0.0}, "ground_state": {"method": "r²SCAN+rVV10", "program": "dft", "energy_above_hull_meV_per_atom": 13, "magnetic_order": "none"}, "notes_on_the_results": {"notes": ["The valence band comes within 0.02 eV of its top at Γ too.", "The remaining notes are on the crystal's structure and ground state.", "The crystal lies 13 meV per atom above another structure of this formula, one from OQMD in space group I-4m2."]}, "run_times": {"this_property": ["r²SCAN+rVV10 single point with band energies, 6 runs (10 atoms, 36 k-points): from 6 s (bands at 320 k-points) to 16 s (bands at 262 k-points) on 16 vCPUs, summing to 70 s.", "r²SCAN+rVV10 single point with band energies (10 atoms, 36 k-points, bands at 1 k-point): 8 s on 4 vCPUs (Intel Xeon).", "BoltzTraP2, band interpolation and Boltzmann transport (10 atoms, 6 bands, 652 irreducible k-points): 28 s on 4 vCPUs (AMD EPYC).", "Together these used 21 vCPU-minutes."]}}